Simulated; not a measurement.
{"material": "amorphous SiO₂/largely crystalline HfO₂ with an oxide layer of 75% B and 25% Ba", "family": "dipole layers between amorphous silica and largely crystalline hafnia", "design": {"dopant": "B", "codopant": "Ba", "share": 25}, "added_cations_1e14_per_cm2": {"B": 5.44, "Ba": 1.81}, "method": "Learned potentials made this structure. NEP89 quenched the two films, and PET-MAD relaxed them, and then, with every mass set to 25 u, melted the middle of the stack at 5000 K, held it at 3200 K for 4.5 ps, cooled it to 1400 K in 9 ps and then to 100 K, and relaxed it. r²SCAN at 500 eV (PAW, Γ point, dipole correction) then relaxed it for up to 12 steps, towards 0.12 eV/Å. Atoms tagged 0 stayed where the potentials put them, and those tagged 2 moved as one body. The undoped stacks' and crystalline oxides' values were calculated beforehand in the DFT code, with the same PAW files. A threshold shift is the vacuum step of a blank, which is the same stack with a layer of HfO₂, less this stack's.", "check_against_measurements": "This method missed its check: for six elements, differences between mean shifts were 0.32 V off, where 0.25 was allowed and predicting no change gives 0.44. That supports a large change's direction, and not its size. The other quantities are unchecked. No measured shift was compared for B. No measured shift was compared for Ba.", "limits": "There is no silicon channel, gate metal or fixed charge, and the layer was put at the interface by hand. The potentials have no explicit long-range electrostatics. PET-MAD's energies favour large dipoles more than r²SCAN's do, so it probably exaggerates differences between layers. The slab's free faces can set its gap. The melt's height is fixed by an assumed volume for each oxide, which the added thickness mostly repeats.", "note": "This is one small glass. Its step scatters from glass to glass by 0.6 to 1.2 V, depending on the layer, so only the mean of many is a prediction. A state's shares are as the DFT code divides it among the atoms, and another division would give other shares.", "zero_of_the_shifts": "The blank only adds HfO₂ to HfO₂, which should shift nothing, yet its vacuum step lies 0.26 ± 0.05 V from that of the stack with no layer, for an unknown cause. So the zero of these shifts is unsure by about that much, and those from the blank were mostly more negative than the measured ones.", "threshold_shift_of_all_cells_V": {"mean": -0.662, "standard_error": 0.083, "cells": 128, "mean_from_the_stack_with_no_layer": -0.397}, "r2SCAN": {"vacuum_step_hafnia_less_silica_eV": -0.944, "slab_gap_eV": 4.211, "highest_filled_state_shares": {"O": 0.95, "Si": 0.0, "Hf": 0.02, "Ba": 0.0, "B": 0.02}, "lowest_empty_state_shares": {"O": 0.39, "Si": 0.0, "Hf": 0.6, "Ba": 0.0, "B": 0.0}, "threshold_shift_V": -0.351, "largest_force_left_eV_per_angstrom": 0.369, "dopants": {"B": {"effective_coordination_number": 2.9, "oxygen_bond_angstrom": 1.367, "share_of_its_oxygens_on_Si": 0.31, "share_of_its_oxygens_on_Hf": 0.62}, "Ba": {"effective_coordination_number": 5.95, "oxygen_bond_angstrom": 2.725, "share_of_its_oxygens_on_Si": 0.71, "share_of_its_oxygens_on_Hf": 0.36}}, "Si_O_Si_bridges": 43, "oxygens_on_one_Si": 10, "O_O_bonds": 0}, "structure_from_the_learned_potentials": {"cell_angstrom": [10.5, 10.5, 29.0], "elements": "O O Si O O O O Si O O O Si O O O Si O Si Si O O O O O O O Si O Si Si O O O Si O O Si O Si O Si O O O O Si O O Si O Si O O O O Si O O Si O O Si Si O O Si Si O Si Si O O O O Hf O O O O O O O O O Hf Hf O Hf Hf O O Hf O Hf O O O Hf O Hf Hf O O O O O O Hf Hf O O O Hf Hf O O Hf O Hf O O Hf O O O Hf O O O O Hf Hf O Hf O O O Hf O O O O Hf Hf Ba O B O O Ba O O B O O O B B O O B O B", "tags": "1000100110000110010010110010011010101111100110011111001110000100111100112212111222122212111221121121212122212211121212112222122111122211211121211111111111111111111", "positions_angstrom": [[6.412, 1.808, 8.265], [10.329, 9.98, 5.512], [3.38, 1.358, 6.215], [6.757, 5.049, 8.409], [0.673, 9.437, 10.084], [6.169, 8.656, 5.712], [4.841, 9.188, 7.894], [3.816, 1.441, 13.002], [3.841, 4.355, 12.995], [3.032, 5.545, 5.287], [8.821, 7.913, 5.588], [7.364, 7.682, 6.255], [7.902, 3.769, 6.44], [8.448, 7.397, 10.322], [0.796, 2.303, 10.227], [0.332, 0.782, 6.33], [10.494, 8.426, 7.62], [4.896, 1.992, 8.672], [10.331, 9.633, 8.709], [9.469, 2.91, 8.436], [9.768, 5.895, 12.216], [4.723, 3.605, 9.036], [4.531, 6.15, 9.558], [4.736, 0.738, 9.826], [10.488, 4.592, 6.732], [1.016, 7.548, 5.321], [10.336, 3.467, 9.68], [3.54, 8.05, 5.949], [9.413, 3.357, 6.875], [4.38, 7.212, 10.808], [8.851, 3.88, 13.689], [0.295, 0.471, 7.934], [9.244, 3.76, 10.89], [10.304, 8.426, 5.99], [4.049, 0.005, 13.651], [1.853, 0.997, 5.894], [0.575, 9.532, 11.741], [6.514, 9.335, 9.877], [1.002, 1.948, 11.8], [6.299, 4.058, 13.559], [9.743, 4.287, 12.394], [9.912, 2.078, 6.008], [6.963, 6.157, 5.952], [5.942, 4.432, 11.048], [0.749, 4.715, 9.209], [3.625, 4.202, 6.053], [1.872, 6.428, 7.452], [1.869, 9.185, 12.576], [7.763, 8.456, 9.305], [4.012, 8.708, 10.259], [5.535, 4.881, 9.504], [0.096, 0.616, 12.05], [3.558, 1.579, 7.822], [3.666, 2.724, 5.363], [5.059, 2.177, 12.179], [4.963, 9.675, 9.42], [2.534, 1.597, 12.047], [4.324, 0.111, 5.748], [2.386, 6.914, 5.968], [5.187, 4.408, 6.42], [7.48, 7.823, 7.855], [8.921, 7.284, 11.911], [4.714, 9.126, 6.293], [2.556, 3.998, 7.276], [9.834, 8.581, 12.174], [7.47, 3.172, 14.198], [5.242, 3.804, 12.372], [0.57, 3.328, 12.614], [6.7, 4.818, 6.797], [1.29, 4.928, 7.688], [5.927, 7.182, 11.344], [8.774, 9.748, 9.132], [6.446, 5.758, 23.649], [1.196, 8.512, 21.888], [3.042, 3.181, 18.175], [1.188, 5.784, 21.697], [2.96, 6.991, 19.32], [7.883, 4.322, 18.003], [7.462, 1.611, 13.711], [4.7, 8.514, 21.877], [4.698, 0.539, 21.692], [6.446, 0.508, 23.644], [8.289, 7.42, 18.976], [2.944, 5.76, 23.643], [9.949, 9.632, 22.186], [8.194, 1.795, 23.281], [3.018, 4.485, 20.008], [8.195, 7.044, 23.279], [1.15, 0.673, 19.582], [3.063, 1.841, 19.629], [7.326, 3.122, 15.793], [4.696, 1.797, 23.275], [4.695, 3.263, 21.886], [4.636, 0.418, 19.544], [1.512, 1.673, 17.648], [9.946, 8.197, 23.713], [2.443, 6.692, 14.439], [6.261, 3.166, 17.546], [6.444, 8.199, 23.7], [3.751, 7.941, 17.601], [4.696, 7.049, 23.27], [4.457, 2.026, 17.106], [6.444, 2.949, 23.71], [6.409, 4.852, 20.131], [1.192, 3.26, 21.886], [9.943, 5.755, 23.649], [8.202, 8.509, 21.888], [9.766, 8.507, 18.284], [9.941, 4.379, 22.179], [9.942, 2.947, 23.706], [6.44, 10.007, 20.077], [6.56, 1.851, 18.999], [8.196, 5.577, 19.526], [2.942, 4.38, 22.179], [9.948, 9.74, 20.001], [2.949, 8.198, 23.7], [4.234, 0.207, 15.831], [9.949, 0.506, 23.658], [4.646, 5.78, 19.571], [5.347, 7.129, 18.305], [2.943, 2.948, 23.706], [2.949, 9.631, 22.175], [8.201, 0.533, 21.701], [4.697, 5.784, 21.693], [7.652, 7.36, 12.901], [1.194, 1.795, 23.278], [2.95, 0.507, 23.642], [3.892, 8.717, 15.652], [4.375, 9.948, 17.809], [3.578, 2.41, 14.331], [3.365, 8.223, 13.576], [6.446, 4.38, 22.18], [8.192, 3.256, 21.886], [1.193, 7.046, 23.277], [8.558, 0.307, 15.329], [3.08, 6.298, 16.684], [8.193, 5.783, 21.697], [1.316, 5.685, 19.448], [0.44, 6.996, 18.304], [9.903, 1.752, 19.451], [1.191, 0.537, 21.697], [2.937, 9.888, 20.087], [6.452, 9.632, 22.175], [8.166, 0.691, 19.582], [9.93, 3.146, 16.963], [6.192, 0.442, 15.407], [2.797, 5.883, 15.441], [2.896, 4.462, 15.24], [8.46, 10.485, 17.716], [7.557, 1.376, 10.416], [5.405, 7.972, 13.509], [1.412, 4.314, 17.988], [8.688, 9.983, 16.43], [9.983, 4.821, 20.04], [3.364, 6.944, 11.971], [9.221, 8.76, 16.37], [1.575, 0.415, 17.016], [6.294, 7.522, 12.632], [2.169, 0.296, 15.851], [4.754, 4.363, 18.073], [3.406, 3.785, 14.191], [1.046, 9.93, 17.862], [7.351, 0.737, 14.827]]}, "structure_after_r2SCAN": {"cell_angstrom": [10.5, 10.5, 29.0], "elements": "O O Si O O O O Si O O O Si O O O Si O Si Si O O O O O O O Si O Si Si O O O Si O O Si O Si O Si O O O O Si O O Si O Si O O O O Si O O Si O O Si Si O O Si Si O Si Si O O O O Hf O O O O O O O O O Hf Hf O Hf Hf O O Hf O Hf O O O Hf O Hf Hf O O O O O O Hf Hf O O O Hf Hf O O Hf O Hf O O Hf O O O Hf O O O O Hf Hf O Hf O O O Hf O O O O Hf Hf Ba O B O O Ba O O B O O O B B O O B O B", "tags": "1000100110000110010010110010011010101111100110011111001110000100111100112212111222122212111221121121212122212211121212112222122111122211211121211111111111111111111", "positions_angstrom": [[6.392, 1.803, 8.225], [10.329, 9.98, 5.512], [3.38, 1.358, 6.215], [6.757, 5.049, 8.409], [0.673, 9.46, 10.087], [6.169, 8.656, 5.712], [4.841, 9.188, 7.894], [4.056, 1.494, 12.817], [4.09, 4.439, 13.044], [3.032, 5.545, 5.287], [8.821, 7.913, 5.588], [7.364, 7.682, 6.255], [7.902, 3.769, 6.44], [8.472, 7.431, 10.299], [0.851, 2.294, 10.18], [0.332, 0.782, 6.33], [10.494, 8.426, 7.62], [4.892, 1.993, 8.673], [10.331, 9.633, 8.709], [9.469, 2.91, 8.436], [9.855, 5.977, 12.153], [4.723, 3.605, 9.036], [4.513, 6.176, 9.5], [4.729, 0.741, 9.819], [10.488, 4.592, 6.732], [1.016, 7.548, 5.321], [10.373, 3.454, 9.66], [3.54, 8.05, 5.949], [9.413, 3.357, 6.875], [4.356, 7.217, 10.77], [9.094, 3.948, 13.673], [0.295, 0.471, 7.934], [9.315, 3.781, 10.885], [10.304, 8.426, 5.99], [4.32, 0.013, 13.309], [1.853, 0.997, 5.894], [0.618, 9.561, 11.753], [6.513, 9.355, 9.862], [1.145, 2.007, 11.756], [6.566, 4.13, 13.41], [9.899, 4.37, 12.325], [9.912, 2.078, 6.008], [6.963, 6.157, 5.952], [6.038, 4.575, 10.969], [0.767, 4.718, 9.207], [3.625, 4.202, 6.053], [1.872, 6.428, 7.452], [1.887, 9.119, 12.582], [7.761, 8.479, 9.293], [3.988, 8.719, 10.246], [5.518, 4.91, 9.458], [0.277, 0.671, 12.081], [3.558, 1.579, 7.822], [3.666, 2.724, 5.363], [5.234, 2.301, 11.968], [4.958, 9.679, 9.42], [2.695, 1.769, 12.013], [4.324, 0.111, 5.748], [2.386, 6.914, 5.968], [5.187, 4.408, 6.42], [7.48, 7.823, 7.855], [8.951, 7.34, 11.882], [4.714, 9.126, 6.293], [2.556, 3.998, 7.276], [9.813, 8.672, 12.162], [7.696, 3.18, 14.013], [5.433, 3.9, 12.294], [0.744, 3.435, 12.51], [6.7, 4.818, 6.797], [1.29, 4.928, 7.688], [5.908, 7.236, 11.301], [8.771, 9.767, 9.109], [6.881, 5.876, 23.075], [1.631, 8.63, 21.314], [3.409, 3.393, 17.667], [1.623, 5.902, 21.123], [3.357, 7.13, 19.336], [8.43, 4.541, 17.428], [7.681, 1.703, 13.318], [5.135, 8.632, 21.303], [5.134, 0.657, 21.118], [6.882, 0.626, 23.07], [8.944, 7.508, 18.326], [3.379, 5.877, 23.069], [10.384, 9.75, 21.612], [8.63, 1.913, 22.708], [3.405, 4.6, 19.42], [8.63, 7.162, 22.705], [1.604, 0.89, 19.05], [3.388, 1.996, 19.166], [7.556, 2.942, 15.577], [5.131, 1.915, 22.701], [5.13, 3.38, 21.312], [5.121, 0.704, 18.928], [1.928, 1.901, 17.116], [10.381, 8.315, 23.14], [2.682, 6.538, 14.536], [6.757, 3.415, 17.376], [6.879, 8.317, 23.127], [3.714, 8.321, 17.627], [5.131, 7.167, 22.696], [4.971, 1.991, 17.013], [6.879, 3.067, 23.136], [6.831, 4.917, 19.48], [1.627, 3.378, 21.312], [10.378, 5.873, 23.075], [8.637, 8.627, 21.314], [10.354, 8.696, 17.69], [10.376, 4.497, 21.605], [10.378, 3.065, 23.132], [6.873, 10.128, 19.499], [7.087, 2.031, 18.719], [8.655, 5.737, 18.995], [3.378, 4.498, 21.605], [10.38, 9.857, 19.44], [3.384, 8.316, 23.126], [4.587, 0.259, 15.495], [10.384, 0.624, 23.084], [5.031, 5.971, 19.01], [5.499, 7.551, 18.009], [3.378, 3.066, 23.132], [3.384, 9.749, 21.601], [8.637, 0.651, 21.127], [5.132, 5.902, 21.119], [7.662, 7.351, 12.848], [1.629, 1.913, 22.704], [3.386, 0.625, 23.069], [3.8, 8.846, 15.523], [4.884, 10.03, 17.365], [4.067, 2.414, 14.242], [3.386, 8.15, 13.585], [6.881, 4.498, 21.606], [8.628, 3.373, 21.312], [1.628, 7.164, 22.704], [8.877, 0.294, 14.742], [3.482, 6.365, 16.786], [8.628, 5.901, 21.123], [1.763, 5.867, 18.931], [1.345, 7.476, 17.813], [10.317, 1.871, 18.885], [1.626, 0.655, 21.123], [3.392, 9.946, 19.404], [6.888, 9.75, 21.601], [8.626, 0.711, 19.034], [10.338, 3.26, 16.374], [6.501, 0.319, 14.909], [3.19, 5.873, 15.579], [3.424, 4.403, 15.384], [8.947, 10.523, 17.129], [7.58, 1.403, 10.381], [5.408, 7.86, 13.525], [1.711, 4.462, 17.498], [9.166, 10.015, 15.838], [10.424, 5.017, 19.48], [3.355, 6.887, 11.929], [9.837, 8.86, 15.754], [1.986, 0.673, 16.461], [6.296, 7.497, 12.6], [2.523, 0.595, 15.27], [5.153, 4.526, 17.527], [3.834, 3.787, 14.235], [1.55, 10.151, 17.308], [7.639, 0.712, 14.359]]}, "run_times": ["melt and quench of 2 cells with the learned potential PET-MAD, 64 runs (163 atoms): 2,264 to 5,945 s each on 4 vCPUs (AMD EPYC, Intel Xeon).", "r²SCAN relaxation, 128 runs (163 atoms): 100 to 1,123 s each on 16 vCPUs (AMD EPYC, Intel Xeon).", "HSE06 single point, 4 runs (163 atoms): 363 to 443 s each on 16 vCPUs (AMD EPYC)."]}